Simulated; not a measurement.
{"material": "Cmcm V₂B₃(111) on P6₃/mmc AuSn(0001)", "family": "joints between two conductors", "design": {"substrate": "AuSn", "film": "V2B3", "fit": 1}, "method": "One abrupt interface between two stoichiometric slabs in vacuum, at 0 K, with the film strained to the substrate. Indices are on the axes of each space group's standard setting. Each crystal was relaxed beforehand in r²SCAN+rVV10 in VASP. The learned potential PET-MAD ranked its faces and endings, and with D3 chose the arrangement, and but for magnetic metals and some other magnets set the film's thinning and inner displacements and each slab's far face, which DFT holds as they are. r²SCAN+rVV10 in our DFT code (PAW, 480 eV, dipole correction) relaxed up to 6 Å on each side of the interface, and the same atoms of each slab alone, for up to three pairs of endings. The values are those of the pair with the highest work of separation less the cost of its two cuts, which is the potential's less what the bare slabs gain in DFT. That pair's bare substrate is then looked up in a table, made once beforehand, of the slabs that this library's calculations relaxed for the same cut of that face. The lowest in the same cell and on the same k-mesh is taken, unless one on another mesh, or in a smaller cell that tiles this one, is clearly lower. Any with more paired anions is passed over. The table's slab is run as it stands, in this cell and on this k-mesh, and here it's 0.08 J/m² lower than the search's own. So the work of separation, the substrate's bare levels and the contact potential are that slab's. The bare film is the search's own, and may not be its lowest.", "check_against_measurements": {"summary": "The works were compared with published values for 30 pairs. The 6 pairs of solid elements, whose values rest on estimated surface energies, were 0.27 J/m² off (root mean square), but the 24 of a metal on a carbide, nitride or boride, mostly measured as liquid drops and then raised by 28% (the median by which the solid metals' calculated surface energies exceed their liquids' measured surface tensions), were 1.3 J/m² too high on average, and their differences hardly beat predicting none (1.15 against 1.26 J/m²). The work functions of 41 faces, nearly all of elements, were 0.31 eV off, and 0.11 eV too low on average. Works between other compounds, and the distance, are unchecked. About a fifth of the library was added after this comparison: most of its magnets, ordered alloys and semimetals, every crystal of over 24 atoms, and those with Pr, Nd or a noble gas.", "properties": {"work of separation": {"bar": "missed, with an error in a change of 1.18 J/m², against a bar of 0.45 and 1.44 for predicting no change", "least_change_taken_as_resolved": "1.45 J/m²"}, "contact potential": {"bar": "missed, with an error in a change of 0.41 eV, against a bar of 0.30 and 0.82 for predicting no change", "least_change_taken_as_resolved": "0.45 eV"}}}, "warnings": ["Nothing tests how far the two crystals would react in time, or whether this interface could be grown. Other faces, endings or oxygen contents can give very different values."], "caution": "Some of these results are doubtful; see the notes after them.", "substrate": {"formula": "AuSn", "space_group": "P6_3/mmc", "lattice_lengths_A": [4.334, 4.334, 5.586], "face": "(0001)", "cells_in_the_ending": 1, "outer_planes_before_relaxing": "Au, Sn at 1.4 Å, Au at 2.8 Å", "on_the_relaxed_bare_face": "each element's outermost atom lies at a depth of 0.0 Å for Sn and 0.2 Å for Au", "bare_work_function_eV": null}, "film": {"formula": "V2B3", "space_group": "Cmcm", "lattice_lengths_A": [3.02, 18.328, 2.968], "face": "(111)", "cells_in_the_ending": 1, "outer_planes_before_relaxing": "V₂B, B at 0.3 Å, VB₂ at 0.8 Å, VB₂ at 1.6 Å", "on_the_relaxed_bare_face": "each element's outermost atom lies at a depth of 0.0 Å for B and 0.1 Å for V", "note": "The lattice lengths are the unstrained crystal's, and the bare levels the strained film's.", "bare_work_function_eV": 4.86}, "fit": "2 cells of V₂B₃(111) on 5 of AuSn(0001), with [10-1] along [11-20], in 81.3 Å² and 150 atoms; the film is strained by +2.4% and +1.7% in the plane and −0.4% along its normal", "values": {"work_of_separation_J_per_m2": 2.13, "shortest_distance_across_A": 2.05, "contact_potential_eV": null}, "standard_errors": {"work_of_separation_J_per_m2": 0.01, "shortest_distance_across_A": 0.04, "contact_potential_eV": null}, "definitions": {"work_of_separation_J_per_m2": "The energy to part the interface into two relaxed slabs, with the film still strained.", "shortest_distance_across_A": "The shortest distance between an atom of the substrate and one of the film.", "contact_potential_eV": "The film's work function less the substrate's, on the bare faces that join.", "standard_errors": "Rough allowances for tied endings or joined cells, a field in a slab, charge in r²SCAN's bands or a semimetal's gap on the k-mesh. They aren't statistical, and leave out the method's own error."}, "search": ["the learned potential PET-MAD, with D3's dispersion, relaxed 96 placings of 6 pairs of endings, and has a work of separation of 2.39 J/m² for this one, against its own bare slabs", "AuSn ends, before relaxing and in one cell of its face, in Au, Sn at 1.4 Å, Au at 2.8 Å", "V₂B₃ ends, before relaxing and in one cell of its face, in V₂B, B at 0.3 Å, VB₂ at 0.8 Å, VB₂ at 1.6 Å"], "other_endings": ["with V₂B₃ ending in VB₂, V₂B at 0.7 Å, B at 0.9 Å, VB₂ at 1.4 Å, the search's own cells rank 0.02 J/m² behind in the same DFT, and that pair was taken no further", "with V₂B₃ ending in VB₂, VB₂ at 0.9 Å, V₂B at 1.5 Å, B at 1.7 Å, the search's own cells rank 0.14 J/m² behind in the same DFT, and that pair was taken no further", "another pair of endings ties with the first, in this ranking or in the potential's alone, so its values could have come first"], "bonding": "shortest distance across 2.05 Å (B–Au, the film's atom first); contacts within 1.17 times their covalent radii and 0.7 Å of both atoms' shortest: B–Au 6.1 per nm² at 2.05–2.30 Å, B–Sn 1.2 per nm² at 2.36 Å, V–Au 8.6 per nm² at 2.73–3.00 Å, V–Sn 6.1 per nm² at 2.76–3.07 Å", "structure": {"cell_A": [[4.334, 0.0, 0.0], [-2.167, 18.768, 0.0], [0.0, 0.0, 38.4]], "symbols": "Sn Au Sn Au Sn Au Sn Au Sn Au Sn Au Sn Au Sn Au Sn Au Sn Au Sn Au Sn Au Sn Au Sn Au Sn Au Sn Au Sn Au Sn Au Sn Au Sn Au Sn Au Sn Au Sn Au Sn Au Sn Au B V B B V B B V V B B V B B V B B V V B B V B B V B B V V B B V B B V B B V V B B V B B V B B V V B B V B B V B B V V B B V B B V B B V V B B V B B V B B V V B B V B B V B B V V B B V B B V B B V V B", "substrate_atoms": 50, "positions_from_the_learned_potential_A": [[2.16, 1.25, 7.39], [4.33, 0.0, 8.57], [-0.0, 2.5, 10.02], [2.16, 18.77, 11.45], [2.17, 1.25, 12.86], [0.0, 0.0, 14.26], [0.07, 2.59, 15.62], [2.02, 18.68, 16.88], [1.97, 1.23, 18.15], [4.1, 0.13, 19.49], [-0.01, 5.0, 7.39], [2.16, 3.75, 8.57], [2.16, 6.26, 10.02], [2.16, 3.75, 11.45], [0.0, 5.0, 12.86], [2.17, 3.75, 14.26], [2.56, 6.12, 15.84], [2.62, 3.86, 17.42], [0.6, 4.98, 19.09], [2.95, 2.92, 20.11], [2.16, 8.76, 7.39], [-0.01, 7.51, 8.57], [-0.0, 10.01, 10.02], [-0.0, 7.51, 11.45], [2.17, 8.76, 12.86], [0.0, 7.51, 14.26], [-0.09, 9.95, 15.63], [0.55, 7.38, 17.07], [0.96, 9.35, 19.05], [2.94, 7.33, 19.04], [-0.01, 12.51, 7.39], [2.16, 11.26, 8.57], [2.16, 13.76, 10.02], [2.16, 11.26, 11.45], [0.0, 12.51, 12.86], [2.17, 11.26, 14.26], [2.24, 13.73, 15.64], [1.97, 11.13, 17.13], [-0.19, 12.45, 18.23], [2.52, 11.75, 20.3], [2.16, 16.27, 7.39], [-0.01, 15.01, 8.57], [-0.0, 17.52, 10.02], [-0.0, 15.01, 11.45], [2.17, 16.27, 12.86], [0.0, 15.01, 14.26], [-0.05, 17.44, 15.6], [0.28, 15.06, 17.12], [-1.62, 16.25, 18.65], [0.98, 14.36, 19.8], [0.61, 1.86, 31.01], [2.68, 1.06, 30.79], [0.6, 0.21, 30.82], [0.61, 14.0, 30.28], [2.7, 13.07, 30.11], [3.8, 2.93, 30.33], [1.66, 18.06, 29.86], [-0.51, 17.46, 29.61], [1.65, 15.72, 29.43], [-0.51, 15.07, 29.53], [2.8, 2.14, 28.96], [0.62, 1.28, 28.82], [2.81, 0.39, 28.77], [-1.53, 14.26, 28.25], [0.63, 13.38, 28.1], [1.72, 3.14, 28.02], [-0.44, 18.35, 27.63], [1.74, 17.65, 27.57], [-0.43, 16.0, 27.4], [1.74, 15.32, 27.31], [0.67, 2.38, 26.87], [2.85, 1.52, 26.78], [0.67, 0.64, 26.69], [0.69, 14.51, 26.15], [-1.48, 13.63, 26.05], [-0.39, 3.38, 25.95], [1.78, 18.59, 25.57], [-0.38, 17.91, 25.49], [1.79, 16.25, 25.31], [-0.38, 15.57, 25.23], [2.89, 2.64, 24.8], [0.72, 1.77, 24.71], [2.9, 0.89, 24.62], [-1.43, 14.75, 24.07], [0.74, 13.89, 23.97], [-1.43, 13.01, 23.84], [1.83, 0.09, 23.48], [1.84, 18.14, 23.43], [-0.33, 16.52, 23.24], [1.84, 15.81, 23.16], [0.79, 2.89, 22.63], [2.95, 2.01, 22.7], [0.8, 1.17, 22.5], [0.75, 15.03, 21.97], [-1.38, 14.19, 21.97], [0.73, 13.28, 21.8], [4.03, 0.29, 21.54], [-0.26, 18.4, 21.35], [1.9, 16.76, 21.23], [-0.29, 16.19, 21.1], [1.69, 11.24, 31.01], [-0.57, 10.44, 30.79], [1.69, 9.6, 30.82], [-0.47, 4.62, 30.28], [1.62, 3.68, 30.11], [0.55, 12.31, 30.33], [0.58, 8.68, 29.86], [2.74, 8.08, 29.61], [0.56, 6.34, 29.43], [2.74, 5.68, 29.53], [-0.45, 11.53, 28.96], [1.71, 10.66, 28.82], [-0.44, 9.77, 28.77], [1.72, 4.88, 28.25], [-0.45, 3.99, 28.1], [2.81, 12.52, 28.02], [2.81, 8.96, 27.63], [0.65, 8.27, 27.57], [2.82, 6.62, 27.4], [0.65, 5.93, 27.31], [1.75, 11.76, 26.87], [-0.4, 10.9, 26.78], [1.76, 10.02, 26.69], [-0.39, 5.12, 26.15], [1.77, 4.25, 26.05], [0.69, 12.76, 25.95], [0.7, 9.21, 25.54], [2.87, 8.53, 25.47], [0.71, 6.87, 25.3], [2.87, 6.19, 25.22], [-0.36, 12.02, 24.78], [1.81, 11.15, 24.69], [-0.35, 10.27, 24.59], [1.81, 5.37, 24.06], [-0.35, 4.5, 23.97], [1.81, 3.64, 23.85], [2.91, 9.46, 23.44], [0.75, 8.76, 23.37], [2.92, 7.13, 23.22], [0.74, 6.43, 23.11], [1.84, 12.28, 22.62], [-0.29, 11.39, 22.64], [1.86, 10.52, 22.43], [-0.31, 5.59, 21.9], [1.85, 4.79, 21.96], [-0.3, 3.87, 21.75], [0.78, 9.62, 21.4], [3.0, 9.01, 21.31], [0.8, 7.31, 21.11], [2.94, 6.7, 21.12]], "relaxed_positions_A": [[2.16, 1.25, 7.39], [4.33, 0.0, 8.57], [-0.0, 2.5, 10.02], [2.16, 18.77, 11.45], [2.17, 1.25, 12.86], [0.0, 0.0, 14.26], [0.06, 2.6, 15.65], [1.96, 18.69, 16.88], [1.92, 1.18, 18.18], [4.07, 0.17, 19.5], [-0.01, 5.0, 7.39], [2.16, 3.75, 8.57], [2.16, 6.26, 10.02], [2.16, 3.75, 11.45], [0.0, 5.0, 12.86], [2.17, 3.75, 14.26], [2.63, 6.16, 15.97], [2.41, 3.75, 17.29], [0.62, 5.0, 19.14], [2.94, 3.06, 20.01], [2.16, 8.76, 7.39], [-0.01, 7.51, 8.57], [-0.0, 10.01, 10.02], [-0.0, 7.51, 11.45], [2.17, 8.76, 12.86], [0.0, 7.51, 14.26], [-0.1, 9.93, 15.66], [0.6, 7.45, 17.15], [1.01, 9.48, 19.09], [2.93, 7.32, 19.04], [-0.01, 12.51, 7.39], [2.16, 11.26, 8.57], [2.16, 13.76, 10.02], [2.16, 11.26, 11.45], [0.0, 12.51, 12.86], [2.17, 11.26, 14.26], [2.27, 13.78, 15.66], [1.99, 11.12, 17.09], [-0.15, 12.54, 18.01], [2.89, 11.81, 20.22], [2.16, 16.27, 7.39], [-0.01, 15.01, 8.57], [-0.0, 17.52, 10.02], [-0.0, 15.01, 11.45], [2.17, 16.27, 12.86], [0.0, 15.01, 14.26], [-0.1, 17.46, 15.62], [0.32, 15.16, 17.16], [-1.7, 16.27, 18.6], [1.03, 14.25, 19.77], [0.59, 1.85, 31.02], [2.67, 1.05, 30.8], [0.59, 0.21, 30.83], [0.6, 14.0, 30.29], [2.69, 13.06, 30.12], [3.79, 2.92, 30.34], [1.64, 18.06, 29.87], [-0.53, 17.46, 29.62], [1.63, 15.72, 29.45], [-0.53, 15.06, 29.54], [2.79, 2.14, 28.97], [0.61, 1.27, 28.83], [2.79, 0.38, 28.78], [-1.55, 14.26, 28.26], [0.62, 13.37, 28.12], [1.71, 3.13, 28.04], [-0.45, 18.34, 27.65], [1.72, 17.65, 27.58], [-0.44, 16.0, 27.41], [1.72, 15.31, 27.32], [0.65, 2.37, 26.89], [2.83, 1.51, 26.79], [0.66, 0.63, 26.7], [0.67, 14.5, 26.16], [-1.49, 13.63, 26.06], [-0.41, 3.38, 25.96], [1.76, 18.58, 25.57], [-0.39, 17.91, 25.49], [1.78, 16.25, 25.33], [-0.4, 15.57, 25.24], [2.88, 2.63, 24.79], [0.71, 1.76, 24.71], [2.88, 0.89, 24.62], [-1.45, 14.75, 24.08], [0.72, 13.89, 23.98], [-1.46, 13.01, 23.84], [1.81, 0.08, 23.48], [1.82, 18.13, 23.44], [-0.35, 16.51, 23.25], [1.8, 15.81, 23.16], [0.77, 2.88, 22.62], [2.94, 2.0, 22.68], [0.79, 1.16, 22.48], [0.73, 15.01, 21.92], [-1.4, 14.19, 21.97], [0.7, 13.27, 21.79], [3.99, 0.28, 21.54], [-0.3, 18.38, 21.33], [1.88, 16.76, 21.21], [-0.34, 16.16, 21.1], [1.68, 11.24, 31.02], [-0.58, 10.44, 30.8], [1.67, 9.59, 30.83], [-0.49, 4.61, 30.29], [1.6, 3.68, 30.12], [0.53, 12.31, 30.34], [0.56, 8.68, 29.87], [2.72, 8.07, 29.62], [0.55, 6.33, 29.45], [2.72, 5.68, 29.54], [-0.46, 11.52, 28.97], [1.69, 10.66, 28.83], [-0.46, 9.77, 28.78], [1.7, 4.87, 28.26], [-0.47, 3.99, 28.12], [2.79, 12.52, 28.04], [2.8, 8.96, 27.65], [0.64, 8.26, 27.58], [2.81, 6.61, 27.41], [0.64, 5.93, 27.32], [1.74, 11.76, 26.89], [-0.42, 10.9, 26.79], [1.74, 10.02, 26.7], [-0.41, 5.12, 26.16], [1.76, 4.24, 26.06], [0.68, 12.76, 25.96], [0.68, 9.2, 25.56], [2.86, 8.52, 25.48], [0.69, 6.87, 25.31], [2.85, 6.19, 25.24], [-0.38, 12.01, 24.79], [1.79, 11.14, 24.68], [-0.37, 10.27, 24.6], [1.79, 5.37, 24.07], [-0.37, 4.51, 23.98], [1.79, 3.63, 23.85], [2.88, 9.46, 23.45], [0.74, 8.75, 23.39], [2.89, 7.13, 23.22], [0.71, 6.44, 23.12], [1.82, 12.27, 22.6], [-0.31, 11.38, 22.67], [1.85, 10.52, 22.42], [-0.33, 5.59, 21.9], [1.82, 4.81, 21.96], [-0.33, 3.88, 21.74], [0.74, 9.62, 21.43], [2.97, 9.01, 21.3], [0.78, 7.33, 21.1], [2.92, 6.69, 21.11]], "largest_force_eV_per_A": 0.06}, "notes_on_the_results": {"warnings": ["The joined cell has rearranged, moving an atom of Au in AuSn by 1.6 Å, and another search could end elsewhere.", "Alone, the slab of AuSn has rearranged, moving an atom of Au by 2.9 Å. Its bare levels are that slab's, and the work is measured against it.", "The method joins the film to the table's slab again only where under 0.5 J/m² of work is left, so this joined cell is the search's own, and may not be the lowest. A lower one would have a higher work, and could have another line-up and dipole.", "The comparison with measurements had each search's own bare slabs and joined cell, so it doesn't test a work that is found this way."], "why_null": "Values of bare_work_function_eV and contact_potential_eV that aren't known to be sound are left out."}, "run_times": ["structure search with the learned potential PET-MAD and D3 (150 atoms): 377 s on 16 vCPUs (AMD EPYC).", "r²SCAN+rVV10 relaxation of a slab in our DFT code, 7 runs (50 to 150 atoms): 88 to 570 s each on 16 vCPUs (Intel Xeon).", "r²SCAN+rVV10 single point of a slab in our DFT code, 7 runs (50 to 150 atoms): 40 to 568 s each on 16 vCPUs (AMD EPYC, Intel Xeon).", "r²SCAN+rVV10 single point of the table's slab in our DFT code (50 atoms): 151 s on 16 vCPUs (Intel Xeon)."]}